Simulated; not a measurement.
{"series": "The resistance of grain boundaries in Rh (fcc): the misorientation of the (114) twin, on other planes through [1-10]", "what_changes": "the plane's inclination to (114). A member keeps its usual name, which may be another description of the same boundary.", "about": "These values are gathered from the members' own records, and the series may have further members that aren't given here. A pair of members is compared in the methods that have both. The methods disagree on it if two put it in opposite orders, each by more than any stated margin, and it's otherwise too close to tell if one is within that margin. Signs are counted likewise. A percentage is null where the mean size is within the margin. Agreement between methods doesn't show that they're right.", "quantities": [{"quantity": "the specific resistance at 300 K, in fΩ m²", "methods_and_checks": ["Landauer transmission from plane-wave DFT, in r²SCAN, PBEsol and LAK (the meta-GGA of Lebeda, Aschebrock and Kümmel), across one flat, ordered boundary that r²SCAN relaxed from potentials' proposals. The resistance leaves out the perfect crystals' ballistic one. This method missed its lab check. As a share of what measured polycrystals show for each boundary crossed, which is itself uncertain by up to twofold, the median resistance of clean coincidence boundaries was about 90% in Al, 20% in Cu and 20% in Ni. Against less certain measurements it was about 50% in Au and 80% in Mo. Aluminium's coherent twin resisted 9 times as much as in its one measurement, in each of two programs. Earlier studies by this method missed too, as real boundaries in bulk metals resisted more than the calculated ones."], "members": [{"member": "Σ9 (114)[1-10] symmetric tilt boundary, at 0°", "r²SCAN": 0.409, "PBEsol": 0.418, "LAK": 0.399}, {"member": "Σ9 (5 5 11)/(1 1 13)[1-10] asymmetric tilt boundary, at 13.3°", "note": "The bicrystal in which it was searched was distorted even in its grains' middles, so thicker grains may have another form. An atom moved by 0.2 Å in the last relaxation, so this form differs from the bicrystal's.", "r²SCAN": 0.398, "PBEsol": 0.407, "LAK": 0.386}, {"member": "Σ9 (111)/(-1-15)[1-10] asymmetric tilt boundary, at 35.3°", "r²SCAN": 0.349, "PBEsol": 0.361, "LAK": 0.334}, {"member": "Σ9 (552)/(-1-12)[1-10] asymmetric tilt boundary, at 54.7°", "r²SCAN": 0.411, "PBEsol": 0.42, "LAK": 0.397}, {"member": "Σ9 (771)/(-5-57)[1-10] asymmetric tilt boundary, at 64.8°", "r²SCAN": 0.416, "PBEsol": 0.423, "LAK": 0.403}, {"member": "Σ9 (11 11 -1)/(-1-11)[1-10] asymmetric tilt boundary, at 74.2°", "note": "In the transmission's longer slab r²SCAN leaves a force of 0.10 eV/Å on a relaxed atom.", "r²SCAN": 0.4, "PBEsol": 0.408, "LAK": 0.386}, {"member": "Σ9 (221)[1-10] symmetric tilt boundary, at 90°", "r²SCAN": 0.407, "PBEsol": 0.409, "LAK": 0.398}], "agreement": {"margin": 0.02, "all methods": {"on_each_member's_sign": {"agree": 7, "disagree": 0}, "on_each_pair's_order": {"agree": 6, "disagree": 0, "too_close_to_tell": 15}}, "PBEsol against r²SCAN": {"on_each_member's_sign": {"agree": 7, "disagree": 0}, "on_each_pair's_order": {"agree": 6, "disagree": 0, "too_close_to_tell": 15}, "mean_difference": 0.008, "mean_absolute_difference_as_percent_of_the_mean_size": 2.0, "mean_absolute_difference_in_changes_between_members_as_percent_of_their_mean_size": 14.8}, "LAK against r²SCAN": {"on_each_member's_sign": {"agree": 7, "disagree": 0}, "on_each_pair's_order": {"agree": 6, "disagree": 0, "too_close_to_tell": 15}, "mean_difference": -0.0124, "mean_absolute_difference_as_percent_of_the_mean_size": 3.1, "mean_absolute_difference_in_changes_between_members_as_percent_of_their_mean_size": 11.9}}}]}